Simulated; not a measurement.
{"fragment": "MoO2Cl2", "formula": "MoO2Cl2", "covered_by": "B*, 26 in the cell, or 23.2 a nm²", "face": "Mo(110)", "about": "Part of a network of reactions for the thermal atomic layer deposition of Mo on itself. The slab was cut from the crystal at rev-vdW-DF2's lattice (a = 3.149 Å), and is 6.7 Å thick, with its lowest 50% of atoms held. In rev-vdW-DF2's tests of this slab with Cl, CO and an adatom, a finer k-mesh than the energies' moved an energy of adsorption by up to 0.03 eV (1.5%), a wider cell (where the site was the same) by 0.02 eV (0.8%), and more held layers by 0.02 eV (0.9%), where the percentages are of those energies' mean size. ", "method": "Plane-wave PAW DFT in our DFT code. rev-vdW-DF2 made the structures and vibrations, from starts that learned potentials proposed, and r²SCAN+rVV10, optB88-vdW and RPBE are single points on those structures. optB88-vdW is close kin to rev-vdW-DF2, so their agreement shows little. RPBE has no dispersion, so it binds large fragments too weakly, to the slab and to each other. A star marks what is adsorbed. Energies are electronic, with no zero-point energy unless they say so. PET-MAD ran with D3 dispersion. The slab is Mo64, with its lowest 32 atoms held, in a cell of 1.12 nm² by 27.5 Å, with a dipole correction. Its k-mesh is 2×2 shifted for structures and 3×3 for energies, which are extrapolated from a Gaussian smearing of 0.2 eV. Each energy had a search for lower electronic states. rev-vdW-DF2's also tested for a magnet, and the other methods have spin only where it found one. In a bond or a structure the slab's atoms are marked (s) and the layer's (l), and z is from the slab's highest atom under the layer alone. Atoms count as bonded within 1.22 times the sum of their covalent radii plus 0.1 Å, and hollows of different stacking aren't told apart. Wavenumbers are with the slab held still, so by the reduced mass the stretch of a bond to one of its atoms is too low, by up to about half where that atom is much the lighter. The layer is held still too, so the stretch of a heavy atom's bond to one of its light atoms can be several times too low. The layer serves as the surface. Its atoms stay near their places in the lowest arrangement found in which all touch the slab, and none of the slab's moves by over about 1.8 Å. Each energy is taken against that layer alone. Whatever the equation names is added to the whole layer. Whether such a layer would form, or last at a process's temperature, isn't tested here.", "the_layer_alone_in_rev-vdW-DF2": {"copies_by_their_bonds": {"B to 3 Mo": 22, "B to 4 Mo": 4}, "contacts_of_bonding_length_between_copies": {"B–B": 40}}, "known_errors": ["Against 9 binding energies of H, O and small molecules on Ru, Rh and Ir, derived from measurements, the mean absolute error was 0.33 eV (29% of the mean size) in rev-vdW-DF2, 0.49 (43%) in r²SCAN+rVV10, 0.33 (29%) in optB88-vdW and 0.29 (25%) in RPBE. In rev-vdW-DF2, all of them were too strong. RPBE's error is mostly that of NH₃ and two alkanes, which it binds too weakly or not at all. In rev-vdW-DF2, 7 differences between them of over 0.2 eV (0.61 on average) were 25% off, and 100% had the right sign. So rev-vdW-DF2 missed our pass mark (0.2 eV and 25%, with differences under 50% off and 85% right in sign). Trends between faces are barely tested. No measured case had a halogen, a precursor or a large ligand, or was on Mo or a compound.", "In all 26 whole reactions that were checked against tabulated enthalpies (of metal halides, carbonyls and RuO₄), all four methods put the way from the gaseous precursor to the film too far uphill, by a mean 1.6 to 1.9 eV a molecule (47% to 57% of the mean size). Their spread doesn't show this error, and how it's shared among the steps is unknown.", "That check is of clean faces. Among spectators only two values were checked, water's binding among O on Ru and CO's barrier to burning among O on Rh (with 0.44 of a layer, against the measured 0.5), and the mean absolute error was 0.18 eV (20% of the mean size) in rev-vdW-DF2, 0.33 (37%) in r²SCAN+rVV10, 0.18 (21%) in optB88-vdW and 0.27 (30%) in RPBE. These are too few for a pass.", "A lower arrangement may exist. A fragment that is no step's reactant has seldom had such a start.", "Of 161 random states and tops on covered faces, a search twice as long from another seed found one lower by over 0.1 eV for 29 (18%), by 1.12 eV at most, and only a higher one for 25. It found one for 1 of the 2 that had none.", "In 14 random cases with no spin in the narrower cells, VASP's r²SCAN+rVV10 gave the saddles' heights over their two ends within 0.008 eV of this program's on average (1.0% of their mean size), and 0.04 eV at worst."], "search": "The learned potential PET-MAD relaxed 112 starts, and then 96 changes to the lowest. The starts brought the free molecule down onto the layer, so a lower form may lie behind a barrier. Another learned potential relaxed the lowest again, with more starts. DFT relaxed 7 of the proposed structures. The given state is from one that was taken from the path of a step.", "reaction": "MoO2Cl2(g) → MoO2Cl2*", "its_energy_eV": {"covered": {"rev-vdW-DF2": -1.83, "r²SCAN+rVV10": -1.91, "optB88-vdW": -1.92, "RPBE": -0.47, "range": "1.45 eV, 95% of their mean size (0.09 eV without RPBE)", "signs": "agree"}, "clean": {"rev-vdW-DF2": -4.99, "r²SCAN+rVV10": -5.57, "optB88-vdW": -4.94, "RPBE": -2.88}}, "rise_from_the_clean_face_eV": {"rev-vdW-DF2": 3.16, "r²SCAN+rVV10": 3.66, "optB88-vdW": 3.03, "RPBE": 2.41, "range": "1.25 eV, 41% of their mean size (0.63 eV without RPBE)", "signs": "agree"}, "in_rev-vdW-DF2": {"bonded": "Mo to 1 B; O to 1 B", "bonded_on_the_clean_face": "Mo to 4 Mo; Cl to 3 Mo; Cl to 2 Mo; O to 3 Mo; O to 2 Mo", "bonds_to_the_slab_Å": {"Mo1–B(l)": [2.47], "O5–B(l)": [1.34]}, "own_bonds_Å": {"Mo1–Cl2": 2.3, "Mo1–Cl3": 2.29, "Mo1–O4": 1.67, "Mo1–O5": 1.92}, "bader_charge_e": -0.73, "bader_charges_e": {"Mo1": 2.12, "Cl2": -0.44, "Cl3": -0.44, "O4": -0.67, "O5": -1.31}, "work_function_eV": {"the_layer_alone": 5.95, "with_it": 6.22}, "structure_Å": "Mo1 0.00 0.00 3.65; Cl2 -1.89 -0.35 4.91; Cl3 0.80 -2.06 4.24; O4 1.09 1.01 4.41; O5 -1.04 1.25 2.62; B(l) 1.12 -0.37 1.48; B(l) -1.78 1.69 1.60"}, "doubts": ["Some of these results are doubtful; see the notes after them."], "notes_on_the_results": {"doubts": ["On PET-MAD 51 of 64 starts of MoO2Cl2* on the clean face broke up, so it may split as it lands. Its state is only the lowest that stayed whole."]}, "run_times": ["a search for a fragment's layers with the learned potential PET-MAD (90 atoms): 1,291 s on 16 vCPUs (AMD EPYC).", "anneals by molecular dynamics, and relaxations with a learned potential, and not DFT (90 atoms): 108 s on one shared H100.", "relaxations with a learned potential, and not DFT, 2 runs (90 to 95 atoms): 1 to 25 s each on one shared H100.", "rev-vdW-DF2 relaxation of a slab in our DFT code, 12 runs (90 to 95 atoms): 45 to 652 s each on 16 vCPUs (AMD EPYC, Intel Xeon).", "rev-vdW-DF2 single point on a slab in our DFT code, with a search for lower electronic states, 4 runs (90 to 95 atoms): 60 to 710 s each on 16 vCPUs (AMD EPYC, Intel Xeon).", "a search for a fragment's poses with the learned potential PET-MAD (95 atoms): 442 s on 16 vCPUs (Intel Xeon).", "r²SCAN+rVV10 single point on a slab in our DFT code, with a search for lower electronic states, 2 runs (90 to 95 atoms): 189 to 263 s each on 16 vCPUs (AMD EPYC, Intel Xeon).", "optB88-vdW single point on a slab in our DFT code, with a search for lower electronic states, 2 runs (90 to 95 atoms): 83 to 101 s each on 16 vCPUs (Intel Xeon).", "RPBE single point on a slab in our DFT code, with a search for lower electronic states, 2 runs (90 to 95 atoms): 106 to 195 s each on 16 vCPUs (Intel Xeon).", "rev-vdW-DF2 force constants of an adsorbate by finite differences in our DFT code (95 atoms): 721 s on 16 vCPUs (AMD EPYC)."]}